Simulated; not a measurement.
{"formula": "SrRh2Ga3", "space_group": "P6/mmm", "property": "orbital make-up of the electronic states", "method": {"name": "r²SCAN, with Löwdin's projections of the states", "program": "our DFT code", "known_error": "In our tests on 61 crystals, our DFT code and VASP agreed within 0.05 eV on a centre and 1 point on a share nine times in ten, but another choice of orbitals often changes a share by 10 to 60% of itself, and typically moves a centre by 0.1 eV, or by 0.3 for an early metal's d and 0.7 for a metal's p."}, "notes": ["Our DFT code projects the states on free atoms' orbitals, made orthogonal by Löwdin's method, and our own script averages over energy, so counts and shares are approximate.", "A shell's centre is the mean energy of the middle 80% of its filled states, over all its element's atoms, and its marks are the means around their 10% and 90% points. Its count includes its share of the bonds, so a formally empty shell has one too.", "Energies are from the Fermi level, and states are counted down to −12 eV, or −17 for Ga 4s and Ga 4p. A shell may have gaps between its marks, so its centre is a mean and needn't be a level. Weight in a distant band can pull a mark far out, and the centre too.", "Densities of states are of both spins, and are converged to about 5%, except beside narrow peaks and in dips. Those at the Fermi level are averaged over about 0.1 eV, so beside a steep edge they take in its tail.", "The rest of the states lies in shells that aren't named, such as most elements' outer s, or in no orbital, as between the atoms. Most metals' empty p shells aren't projected on, so their neighbours' counts and shares take in part of that weight.", "The empty d shell of Sr is projected on for the shares, and not for the counts.", "The d shell of Sr is wide enough to take in part of the neighbours' states, so its weight at the Fermi level can be too high."], "caution": "The crystal's structure or ground state is in some doubt; see the notes after the results.", "structure": {"cell": {"a": 5.633, "c": 3.972}, "sites": [["Sr", "1a", 0, 0, 0], ["Rh", "2c", "1/3", "2/3", 0], ["Ga", "3g", 0.5, 0, 0.5]], "relaxed_in": "r²SCAN", "starting_structure": "a calculated one from the Alexandria database"}, "values": {"filled_shells": {"Rh 4d": {"electrons_per_atom": 8.5, "centre_eV": -2.55, "lower_mark_eV": -4.3, "upper_mark_eV": -1.0}, "Ga 4s": {"electrons_per_atom": 1.1, "centre_eV": -6.99, "lower_mark_eV": -9.5, "upper_mark_eV": -3.1}, "Ga 4p": {"electrons_per_atom": 2.2, "centre_eV": -3.54, "lower_mark_eV": -7.7, "upper_mark_eV": -0.5}}, "states_at_the_fermi_level_per_eV_per_atom": 0.51, "mean_states_per_eV_per_atom_in_ranges_from_the_fermi_level": {"−1.5 to 0 eV": 0.56, "−0.3 to 0 eV": 0.58, "0 to 0.3 eV": 0.61, "0 to 1.5 eV": 0.48}, "shares_at_the_fermi_level_percent": {"Ga 4p": 40, "Rh 4d": 39, "Sr 4d": 15, "Ga 4s": 2, "the rest": 5}, "states_at_the_fermi_level_per_eV_per_atom_of_its_element": {"Sr 4d": 0.45, "Rh 4d": 0.6, "Ga 4s": 0.022, "Ga 4p": 0.41}}, "ground_state": {"method": "r²SCAN", "program": "our DFT code", "energy_above_hull_meV_per_atom": 108, "magnetic_order": "none"}, "notes_on_the_results": {"notes": ["Within 1.5 eV of the Fermi level the density of states, per eV and atom and averaged over about 0.1 eV, is highest (1.00) at −1.10 eV. It stays above half of that from −1.28 to −0.88 eV. Within 1.5 eV of the Fermi level it is lowest (0.24) at the upper end of that range.", "The remaining notes are on the crystal's structure and ground state.", "The crystal lies 108 meV per atom above another structure of this formula, one from OQMD in space group Cmcm."]}, "run_times": {"this_property": ["Our DFT code, r²SCAN single point with density of states, 2 runs (6 atoms, 441 k-points, 3,332-point k-mesh for the density of states): 46 to 47 s each on 4 vCPUs (Intel Xeon).", "Of these, the runs added for the analysis of the shells (methods run: r²SCAN) used 3.1 vCPU-minutes.", "Of these, the runs added for the analysis of the Fermi level (methods run: r²SCAN) used 3.1 vCPU-minutes.", "A calculation may also rest on runs that weren't added for it."]}}